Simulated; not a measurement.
{"title": "The residual resistivity of TiSi2 (C54) with Si on sites of Ti, 2.9 for each 100 of all its sites, which is 9% of its Ti sites", "composition, at.%": {"Ti": 30.5, "Si": 69.5}, "the perfect crystal": "TiSi2 (C54), Fddd (70)", "series": ["The residual resistivity of TiSi2 (C54) with Si on sites of Ti", "The residual resistivity of TiSi2 (C54) with defects, about 3 for each 100 of all the crystal's sites", "The residual resistivity of silicides with Si on sites of the other element, about 3 for each 100 of all the crystal's sites"], "method": "The Kubo–Greenwood formula, summed by our own script on the levels and velocities of plane-wave PAW DFT in VASP 6.6.1, in r²SCAN, PBEsol and LDA, all on structures that PBEsol relaxed at 400 eV on 2×2×2 k-points. Each method has one self-consistent run on each cell, on 8 other inequivalent k-points, at 400 eV, with a Gaussian smearing of 0.1 eV and the PBE PAW datasets Si and Ti_pv. The runs have no spin, and no moments were tried. A periodic cell conducts perfectly by itself, so each one's conductivity, as a mean over directions, was summed with an added scattering rate η of 0.1 to 0.5 eV (a Lorentzian's half width), and fitted to 1/(ρ + aη) + cη. The result is the cells' mean ρ, and the extrapolation is our own. The atoms are at rest, so it leaves out phonons, as well as grain boundaries, surfaces, spin–orbit coupling and localisation beyond the cell.", "structures found by": "Three supercells of different shapes each had 70 Ti and 140 Si sites. In each, 6 random Ti atoms were replaced by Si. Each cell was shaken and relaxed on the learned potential PET-MAD, and PBEsol then relaxed its atoms and its cell. The disorder is frozen in, and wasn't annealed. We didn't calculate whether the crystal would hold so much, or would hold it in this form, so a real film may instead have other defects, clusters or a second phase.", "our tests": "We compared about 680 of our results with about 3 defects for each 100 sites, in PBEsol, with the dilute limit by another method and program, which they needn't match exactly. In hosts with ample carriers, about 530 defects with no spin gave a median of 0.99 times that limit, with four fifths between 0.78 and 1.22 times, and all between 0.3 and 2.5. Another 70 weak scatterers, whose limit is under 5 µΩ·cm, gave 0.8 to 2.3 times, and 34 that were run with spin 0.2 to 1.9. In semimetals and other hosts with few carriers, 46 gave 0.1 to 3.3 times. That leaves out the cases that we call unresolved and ten whose guests lay in another place, and no larger amount was compared. The functionals share these errors, so their spread is no bound on them.", "lab check": "This method narrowly passed its lab check on crystals. r²SCAN (or PBEsol, for three with moments) was off by a factor of 1.32 on average, where our limit for passing is 1.35, against the measured residual resistivities of 21 crystals with 2 to 26% of vacancies or solutes. It gave 0.6 to 1.3 times the measured value, but 3.5 times for one nitride whose perfect crystal is unstable. It put in the right order all ten pairs that differ only in amount, and whose measured values differ by over 20%. None had interstitials or exchanged atoms, and none was of NiAl, TiN, Ru, Mo, Rh or Ir.", "results": {"r²SCAN": {"the residual resistivity, in µΩ·cm": 55.2, "the same from each cell alone, µΩ·cm": [50.9, 55.6, 59.1], "the same from η of 0.2 to 0.6 eV, µΩ·cm": 59.4, "the same for the perfect crystal, which should give zero, µΩ·cm": 1.1, "states at the Fermi level, per eV and atom": 0.36, "the perfect crystal's states there": 0.36}, "PBEsol": {"the residual resistivity, in µΩ·cm": 57.2, "the same from each cell alone, µΩ·cm": [52.5, 58.1, 61.1], "the same from η of 0.2 to 0.6 eV, µΩ·cm": 61.6, "the same for the perfect crystal, which should give zero, µΩ·cm": 1.4, "states at the Fermi level, per eV and atom": 0.39, "the perfect crystal's states there": 0.39}, "LDA": {"the residual resistivity, in µΩ·cm": 58.7, "the same from each cell alone, µΩ·cm": [53.9, 59.5, 62.7], "the same from η of 0.2 to 0.6 eV, µΩ·cm": 63.1, "the same for the perfect crystal, which should give zero, µΩ·cm": 1.4, "states at the Fermi level, per eV and atom": 0.4, "the perfect crystal's states there": 0.4}}, "the methods' range, as % of their mean": 6, "the resistivity over the number of defects for each 100 of all the sites, µΩ·cm": {"r²SCAN": 19, "PBEsol": 20, "LDA": 21}, "each element's rough share of the states at the Fermi level within the atoms' spheres, in r²SCAN, %": {"Ti": 77, "Si": 23}, "the relaxed cells, in PBEsol": {"density, g/cm³": 4.09, "the perfect crystal's density, g/cm³": 4.18, "swelling over the perfect crystal with as many sites, % by volume (unsure by 0.5 points or more)": 0.5, "the largest principal strain of any cell against the perfect crystal, at equal volumes, % (unsure by up to 2 points)": 0.9, "rms move of the atoms from their sites, Å": 0.1, "shortest and typical distance from an atom of the first element to the nearest of the second, Å": {"Ti–Ti": [3.11, 3.16], "Ti–Si": [2.47, 2.53], "Si–Si": [2.36, 2.5]}}, "the first cell": {"vectors, Å": [[-4.726, -12.265, 4.292], [4.764, 4.063, 12.844], [-11.867, 8.182, 4.247]], "atoms, Å": [["Si", -1.21, -6.12, 11.02], ["Si", -15.45, -3.31, 10.76], ["Si", -3.54, -8.89, 6.43], ["Si", -14.2, -2.8, 12.84], ["Si", -2.28, -5.49, 8.58], ["Si", -3.48, -3.45, 6.47], ["Si", -3.47, -0.69, 6.41], ["Si", -2.34, -2.81, 8.59], ["Si", -2.37, 2.73, 8.54], ["Si", -1.18, 0.69, 6.43], ["Si", -1.19, 3.35, 6.41], ["Si", 0.01, 1.31, 8.54], ["Si", -4.72, -5.44, 12.88], ["Si", -3.61, -7.55, 10.67], ["Si", -3.58, -4.78, 10.75], ["Si", -2.41, -6.94, 12.94], ["Si", -2.34, -1.35, 12.86], ["Si", 1.15, 1.95, 14.72], ["Si", -1.15, -3.28, 10.71], ["Si", -1.17, -0.72, 10.71], ["Si", 0.02, -2.76, 12.84], ["Si", -0.03, 2.8, 12.76], ["Si", 1.2, 0.72, 10.67], ["Si", 1.2, 3.36, 10.69], ["Si", 2.44, 1.25, 12.76], ["Si", -2.34, -5.43, 17.15], ["Si", -1.15, -7.47, 15.0], ["Si", -1.17, -4.81, 15.02], ["Si", -4.82, -10.87, 4.27], ["Si", -4.73, -5.37, 4.3], ["Si", 1.2, -3.37, 14.99], ["Si", 1.21, -0.84, 14.98], ["Si", -2.36, -6.86, 4.28], ["Si", -2.41, -1.38, 4.26], ["Si", -1.1, -3.41, 2.17], ["Si", -1.13, -0.66, 2.14], ["Si", -11.83, 5.43, 8.55], ["Si", -4.72, -9.54, 8.58], ["Si", -5.95, 0.83, 6.4], ["Si", -5.93, 3.37, 6.4], ["Si", -4.74, 1.28, 8.55], ["Si", -9.46, -5.45, 12.85], ["Si", -3.54, 4.77, 6.41], ["Si", -8.26, -4.81, 10.73], ["Si", -2.37, 5.39, 8.55], ["Si", -7.02, -1.41, 12.85], ["Si", -5.9, -3.39, 10.74], ["Si", -5.92, -0.75, 10.69], ["Si", -4.71, -2.78, 12.87], ["Si", -4.73, 2.74, 12.81], ["Si", -3.55, 0.69, 10.7], ["Si", -3.54, 3.36, 10.68], ["Si", -2.36, 1.33, 12.8], ["Si", -2.36, 6.84, 12.83], ["Si", -1.17, 4.79, 10.68], ["Si", -5.9, -4.81, 15.0], ["Si", 0.01, 5.4, 12.84], ["Si", -4.71, -1.34, 17.14], ["Si", -5.84, -2.04, 6.44], ["Si", -3.52, -3.38, 14.99], ["Si", -3.53, -0.72, 14.99], ["Si", -2.33, -2.78, 17.13], ["Si", -7.09, -1.34, 4.26], ["Si", -1.25, 0.65, 14.94], ["Si", -1.24, 3.42, 14.98], ["Si", -4.67, -2.7, 4.21], ["Si", -4.74, 2.76, 4.27], ["Si", -3.57, 0.82, 2.15], ["Si", -8.29, -8.88, 6.43], ["Si", -2.37, 1.29, 4.28], ["Si", -7.09, -5.44, 8.58], ["Si", -5.92, -7.47, 6.42], ["Si", -5.91, -4.9, 6.45], ["Si", -4.72, -6.88, 8.55], ["Si", -4.7, -1.36, 8.6], ["Si", -8.29, 4.8, 6.41], ["Si", -8.24, 7.42, 6.47], ["Si", -7.11, 5.41, 8.56], ["Si", -11.91, -1.4, 12.83], ["Si", -9.42, -0.15, 12.58], ["Si", -10.66, -3.36, 10.72], ["Si", -10.71, -0.77, 10.6], ["Si", -9.46, -2.91, 12.86], ["Si", -9.48, 2.81, 12.79], ["Si", -8.26, 0.74, 10.61], ["Si", -8.29, 3.35, 10.67], ["Si", -7.01, 1.37, 12.84], ["Si", -7.1, 6.84, 12.82], ["Si", -5.91, 4.78, 10.68], ["Si", -5.91, 7.45, 10.7], ["Si", -4.73, 5.41, 12.82], ["Si", -9.46, -1.32, 17.11], ["Si", -10.77, -1.74, 6.13], ["Si", -8.27, -3.36, 14.99], ["Si", -8.31, -0.68, 14.98], ["Si", -7.09, -2.76, 17.13], ["Si", -7.18, 2.81, 16.99], ["Si", -5.91, 0.7, 14.98], ["Si", -5.9, 3.36, 14.93], ["Si", -4.7, 1.3, 17.07], ["Si", -9.49, 2.77, 4.25], ["Si", -3.55, 4.78, 14.96], ["Si", -3.54, 7.45, 14.96], ["Si", -7.13, 1.33, 4.25], ["Si", -11.75, -5.47, 8.55], ["Si", -10.66, -7.44, 6.43], ["Si", -10.63, -4.83, 6.44], ["Si", -9.46, -6.87, 8.56], ["Si", -9.5, -1.43, 8.51], ["Si", -8.31, -3.45, 6.46], ["Si", -8.31, -0.65, 6.37], ["Si", -7.06, -2.81, 8.62], ["Si", -7.11, 2.73, 8.53], ["Si", -13.02, 0.72, 10.66], ["Si", -1.16, -4.83, 6.42], ["Si", -11.95, 1.4, 12.9], ["Si", 0.01, -1.35, 8.56], ["Si", -10.66, 4.77, 10.67], ["Si", -10.68, 7.46, 10.68], ["Si", -9.48, 5.4, 12.81], ["Si", 2.39, 2.73, 8.55], ["Si", -8.29, 8.89, 10.69], ["Si", -13.03, -0.81, 14.95], ["Si", -7.09, 9.51, 12.81], ["Si", 0.07, -5.38, 12.93], ["Si", -10.55, 0.63, 14.84], ["Si", -10.6, 3.4, 14.92], ["Si", -9.47, 1.29, 17.09], ["Si", -9.47, 6.84, 17.07], ["Si", -8.3, 4.81, 14.93], ["Si", -8.28, 7.47, 14.95], ["Si", -7.13, 5.42, 17.08], ["Si", -7.16, 10.87, 17.09], ["Si", -14.21, -4.14, 8.81], ["Si", -5.91, 8.92, 14.96], ["Si", -10.61, -0.67, 19.24], ["Si", -9.48, 5.31, 4.26], ["Si", -14.21, -1.26, 8.55], ["Si", -8.39, 0.63, 19.36], ["Si", -13.15, -0.63, 6.38], ["Si", -11.73, -2.71, 8.46], ["Si", -11.85, 2.75, 8.53], ["Si", -10.69, 0.9, 6.37], ["Si", -10.67, 3.42, 6.4], ["Si", -9.49, 1.27, 8.51], ["Si", -9.48, 6.84, 8.55], ["Ti", -2.34, -8.23, 8.54], ["Ti", -1.17, 2.03, 10.67], ["Ti", -2.37, -0.02, 8.57], ["Ti", -3.54, -6.14, 15.02], ["Ti", 0.01, 4.06, 8.54], ["Ti", -1.15, -2.04, 14.99], ["Ti", -2.32, -4.12, 12.85], ["Ti", 0.04, 0.01, 12.84], ["Ti", -5.92, -10.24, 6.44], ["Ti", 2.38, 4.05, 12.86], ["Ti", -3.54, -6.13, 6.41], ["Ti", -4.72, -8.18, 4.3], ["Ti", -1.2, -2.07, 6.43], ["Ti", -2.36, -4.09, 4.28], ["Ti", 1.2, 2.02, 6.42], ["Ti", 0.0, -0.03, 4.3], ["Ti", -3.54, 6.11, 10.69], ["Ti", -4.74, 4.07, 8.55], ["Ti", -5.91, -2.03, 15.01], ["Ti", -7.09, -4.11, 12.87], ["Ti", -3.52, 2.04, 14.96], ["Ti", -4.74, -0.02, 12.84], ["Ti", -1.17, 6.11, 14.98], ["Ti", -2.35, 4.07, 12.82], ["Ti", -8.27, -6.14, 6.43], ["Ti", -4.71, -4.1, 17.13], ["Ti", -7.09, -4.04, 4.3], ["Ti", -3.57, 2.01, 6.41], ["Ti", -4.75, 0.0, 4.29], ["Ti", -5.88, -6.15, 10.7], ["Ti", -7.1, -8.2, 8.56], ["Ti", -3.52, -2.07, 10.73], ["Ti", -4.68, -4.15, 8.6], ["Ti", -10.66, -2.05, 14.96], ["Ti", -11.83, -4.11, 12.85], ["Ti", -8.31, 2.05, 14.93], ["Ti", -5.92, 6.11, 14.96], ["Ti", -7.1, 4.07, 12.81], ["Ti", -8.26, -2.05, 19.27], ["Ti", -4.73, 8.19, 12.83], ["Ti", -7.08, 0.02, 17.15], ["Ti", -8.31, 2.04, 6.39], ["Ti", -4.75, 4.06, 17.11], ["Ti", -5.92, 6.13, 6.41], ["Ti", -7.13, 4.09, 4.27], ["Ti", -8.29, -2.04, 10.73], ["Ti", -9.44, -4.12, 8.61], ["Ti", -5.93, 2.01, 10.67], ["Ti", -7.11, -0.07, 8.5], ["Ti", 1.2, -2.04, 10.7], ["Ti", -11.84, 4.08, 12.81], ["Ti", -8.27, 10.25, 14.93], ["Ti", -9.48, 8.15, 12.81], ["Ti", -10.65, 2.05, 19.26], ["Ti", -11.85, 0.02, 17.07], ["Ti", -13.06, 2.08, 6.38], ["Ti", -9.49, 4.05, 17.07], ["Ti", -10.67, 6.17, 6.38], ["Ti", -7.1, 8.18, 17.09], ["Ti", -13.03, -2.06, 10.67], ["Ti", -10.66, 2.0, 10.66], ["Ti", -11.86, -0.01, 8.47], ["Ti", -8.29, 6.13, 10.69], ["Ti", -9.47, 4.07, 8.54]]}, "run_times": ["relaxations with the learned potential PET-MAD, and not DFT, 4 runs (210 atoms): 32 to 83 s each on 4 vCPUs (AMD EPYC, Intel Xeon).", "PBEsol relaxation, in VASP, 4 runs (210 atoms): 601 to 3,664 s each on 32 vCPUs (AMD EPYC, Intel Xeon).", "r²SCAN single point with optical matrix elements, in VASP, 6 runs (210 atoms): 1,787 to 3,408 s each on 32 vCPUs (AMD EPYC).", "PBEsol single point with optical matrix elements, in VASP, 6 runs (210 atoms): 1,085 to 2,320 s each on 32 vCPUs (AMD EPYC).", "LDA single point with optical matrix elements, in VASP, 6 runs (210 atoms): 875 to 3,296 s each on 32 vCPUs (AMD EPYC, Intel Xeon)."]}